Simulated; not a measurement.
{"formula": "NiVO4", "space_group": "Cm", "property": "a calculation that gave no result", "of": {"calculation": "magnetocrystalline anisotropy", "settings": {"functional": "r2SCAN", "self-consistent": false}}, "method": {"name": "magnetocrystalline anisotropy, for the crystal as relaxed in r²SCAN+U (U = 2.4 eV on Ni and 1 eV on V)", "program": "dft"}, "notes": ["The remaining notes are on the crystal's structure and ground state.", "In our tests on oxides, the gap in r²SCAN with a U missed measured ones by 0.5 eV on average, and was about as often too wide as too narrow.", "r²SCAN+U can choose the wrong magnetic order, or give one to a crystal that really has none."], "structure": {"cell": {"a": 8.667, "b": 6.354, "c": 5.606, "beta": 129.81}, "sites": [["Ni", "2a", 0, 0, 0], ["Ni", "2a", 0.4834, 0, 0.73], ["V", "2a", 0.0346, 0, 0.5371], ["V", "2a", 0.5175, 0, 0.2851], ["O", "2a", 0.2924, 0, 0.7937], ["O", "2a", 0.3066, 0, 0.2967], ["O", "2a", 0.6581, 0, 0.1639], ["O", "2a", 0.684, 0, 0.6812], ["O", "4b", 0.4872, 0.3123, 0.7264], ["O", "4b", 0.4887, 0.3053, 0.2503]], "relaxed_in": "r²SCAN+U (U = 2.4 eV on Ni and 1 eV on V)", "starting_structure": "a calculated one from the Alexandria database"}, "ground_state": {"method": "r²SCAN+U", "program": "dft", "energy_above_hull_meV_per_atom": 136, "magnetic_order": "ferromagnetic"}, "notes_on_the_results": {"notes": ["The anisotropy is not settled, since second variation couldn't be solved, and self-consistent runs alone aren't made for an order of so low a symmetry. The finest k-mesh has 75 points, with a smearing of 0.05 eV.", "The remaining notes are on the crystal's structure and ground state.", "The crystal's relaxation began in space group I4_1md with 12 atoms in the primitive cell, and didn't keep that symmetry."]}, "run_times": {"this_calculation": ["r²SCAN single point with force-theorem magnetic anisotropy, stopped by an error (24 atoms, 75 k-points, spin-polarised): 76 s on 16 vCPUs (AMD EPYC).", "r²SCAN single point (24 atoms, 75 k-points, spin-polarised): 47 s on 16 vCPUs (AMD EPYC).", "pymatgen, Ewald sums of magnetic dipoles: 1 s on 4 vCPUs (Intel Xeon).", "Together these used 33 vCPU-minutes."]}}